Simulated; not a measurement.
{"formula": "K3GdF6", "space_group": "P2_1/c", "property": "the optical frequencies, with the atoms that move in each", "method": {"name": "lattice dynamics at Γ, starting from the crystal as relaxed in HSE06+D3", "program": "our DFT code", "as_run": ["Our DFT code calculated the vibrations at Γ by perturbation theory in HSE06+D3, for the relaxed crystal, in its magnetic order. The force constants come from a coarser k-mesh than usual, on which soft polar vibrations come out too soft."], "in_general": "The harmonic frequencies at the zone centre of the primitive cell are calculated in the ground state's own method and magnetic order, for a metal or an insulator. They leave out the longitudinal shift, anharmonicity and the rest of the zone, so they can't show that a crystal is stable. Against 15 or more crystals' measurements, r²SCAN's and HSE06's highest frequency was typically 2 or 3% off, more if soft. Our DFT code gives the force constants, or VASP the forces on displaced atoms, from which our own scripts take them. The scripts impose the crystal's symmetry and the acoustic sum rule, and find the modes."}, "notes": ["Our DFT code calculated the vibrations at Γ by perturbation theory in HSE06+D3, for the relaxed crystal, in its magnetic order. The force constants come from a coarser k-mesh than usual, on which soft polar vibrations come out too soft."], "caution": "Some of these results are doubtful; see the notes after them.", "structure": {"cell": {"a": 6.291, "b": 6.568, "c": 10.796, "beta": 124.04}, "sites": [["K", "2a", 0, 0, 0], ["K", "4e", 0.2227, 0.057, 0.7434], ["Gd", "2d", 0.5, 0, 0.5], ["F", "4e", 0.1619, 0.1795, 0.4456], ["F", "4e", 0.2493, 0.7271, 0.4214], ["F", "4e", 0.3996, 0.0664, 0.2721]], "relaxed_in": "HSE06+D3", "starting_structure": "a calculated one from the Materials Project"}, "values": {"lowest_optical_vibration_at_Γ_in_cm⁻¹": null, "highest_vibration_at_Γ_without_the_longitudinal_shift_in_cm⁻¹": null}, "notes_on_the_results": {"notes": ["This tool's values are printed only as calculated, and are too unsure to count as results. It has a soft vibration that may be polar, which may need a finer k-mesh than is used for a cell of this size.", "Optical vibrations at Γ in cm⁻¹, each with the element that has the largest share of its kinetic energy: 27 (47% F), 36 (52% F), 57 (80% F), 59 (62% F), 63 (59% Gd), 72 (36% Gd), 72 (84% F), 76 (63% K), 86 (65% F), 91 (55% K), 103 (60% F), 105 (74% K), 105 (59% F), 106 (86% K), 107 (49% F), 111 (56% K), 120 (57% F), 122 (53% K), 128 (55% K), 135 (59% K), 136 (38% K), 137 (69% F), 147 (45% K), 151 (51% K), 152 (77% K), 156 (59% K), 158 (51% K), 161 (59% K), 162 (58% F), 170 (45% K), 173 (53% F), 180 (74% K), 190 (73% F), 191 (68% F), 200 (85% F), 206 (50% K), 212 (98% F), 212 (53% F), 220 (86% F), 220 (99% F), 220 (52% F), 220 (77% F), 227 (90% F), 240 (73% F), 245 (99% F), 349 (86% F), 353 (85% F), 355 (85% F), 363 (100% F), 368 (83% F), 373 (100% F), 373 (100% F), 375 (85% F), 383 (82% F), 398 (99% F), 464 (100% F), 467 (100% F). In a polar crystal these are the transverse frequencies.", "Each element's frequency in cm⁻¹, if one of its atoms moved in every primitive cell, all in step, with the other atoms held, as a root mean square over sites and directions: K 142, Gd 173 and F 255. The root mean square of all the frequencies at Γ, with the three acoustic ones as zero, is 219 cm⁻¹."]}, "run_times": {"this_calculation": ["Our DFT code, HSE06+D3 DFPT Γ-point phonons with their ground state (20 atoms, 12 k-points, spin-polarised): 36 min on 32 vCPUs (AMD EPYC)."]}}